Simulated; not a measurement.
{"formula": "BaFeSi4O10", "space_group": "P4/ncc", "property": "phonon spectrum", "method": {"name": "harmonic phonons by finite displacements in r²SCAN+U", "program": "Our DFT code for the forces and phonopy 4.13 for the interpolation, with our own scripts for the force constants and sums", "known_error": "In our tests of r²SCAN, 11 of 136 crystals with a measured structure had an imaginary mode, and in 7 crystals whose lowest mode was at 20i to 73i cm⁻¹, VASP's lay within 9 cm⁻¹ of it."}, "notes": ["The force constants are from frozen waves at 6 distinct wavevectors, on a superlattice that is at least 15 Å across.", "The LO–TO splitting is from Born charges and ε∞ found by perturbation theory in our DFT code with PBEsol+U, on the crystal as relaxed in PBEsol+U, with a U of 3.5 eV on Fe, so the longitudinal modes and the highest frequency are less sure than the rest.", "The zone's boundary is listed only where a wave doubles the cell.", "The dispersion's lines are in the reciprocal axes of the conventional cell, and run from Γ up to the wave that doubles the primitive cell. A point with * is interpolated, which is least sure for the lowest branches, and can make a real mode imaginary. At ζ = 0 the longitudinal modes have their shift for that direction. A mode with * that lies below the lowest calculated one may be the interpolation's own error. Only the lowest and the highest modes are listed, and … stands for the rest.", "A negative frequency is an imaginary one.", "The remaining notes are on the crystal's structure and ground state.", "In our tests on oxides, the gap in r²SCAN with a U missed measured ones by 0.5 eV on average, and was about as often too wide as too narrow.", "r²SCAN+U can choose the wrong magnetic order, or give one to a crystal that really has none."], "caution": "Some of these results are doubtful; see the notes after them.", "values": {"has_imaginary_modes": true, "most_imaginary_frequency_cm-1": -21, "most_imaginary_at": "M", "highest_frequency_cm-1": 1283, "optical_frequencies_at_gamma_cm-1": [29, 29, 29, 38, 40, 40, 40, 43, 47, 61, 61, 70, 74, 74, 78, 78, 82, 83, 83, 89, 94, 97, 97, 99, 99, 100, 100, 106, 111, 111, 119, 127, 128, 130, 135, 135, 136, 136, 136, 138, 145, 157, 161, 194, 203, 206, 213, 227, 229, 229, 229, 229, 235, 239, 239, 243, 243, 266, 271, 271, 284, 284, 287, 287, 290, 290, 294, 302, 302, 305, 305, 309, 313, 324, 326, 326, 326, 327, 327, 341, 343, 356, 362, 364, 368, 369, 369, 369, 373, 373, 373, 373, 380, 380, 391, 405, 405, 407, 407, 410, 415, 416, 417, 418, 419, 420, 420, 423, 423, 431, 433, 448, 452, 457, 457, 460, 460, 463, 464, 502, 502, 512, 512, 529, 544, 550, 560, 572, 584, 584, 586, 586, 599, 651, 651, 651, 652, 652, 652, 750, 750, 750, 750, 753, 764, 765, 776, 777, 786, 968, 969, 991, 991, 1005, 1005, 1005, 1005, 1015, 1015, 1017, 1017, 1029, 1030, 1031, 1031, 1057, 1057, 1057, 1057, 1060, 1060, 1077, 1077, 1088, 1098, 1112, 1112, 1114, 1114, 1115, 1115, 1153, 1154, 1172, 1172, 1177, 1177, 1200, 1283], "frequencies_at_zone_boundary_cm-1": {"M": [-21, -21, 44, 44, 62, 62, 67, 67, 70, 70, 76, 76, 83, 83, 86, 86, 88, 88, 90, 90, 94, 94, 95, 95, 97, 97, 116, 116, 120, 120, 124, 124, 125, 125, 138, 138, 147, 147, 149, 149, 169, 169, 173, 173, 179, 179, 179, 179, 202, 202, 205, 205, 217, 217, 222, 222, 230, 230, 239, 239, 258, 258, 262, 262, 264, 264, 269, 269, 274, 274, 286, 286, 297, 297, 299, 299, 306, 306, 311, 311, 361, 361, 368, 368, 371, 371, 373, 373, 373, 373, 376, 376, 383, 383, 384, 384, 390, 390, 394, 394, 401, 401, 403, 403, 420, 420, 422, 422, 440, 440, 444, 444, 446, 446, 446, 446, 465, 465, 493, 493, 494, 494, 497, 497, 500, 500, 527, 527, 536, 536, 539, 539, 607, 607, 613, 613, 653, 653, 669, 669, 719, 719, 722, 722, 740, 740, 741, 741, 746, 746, 756, 756, 1003, 1003, 1003, 1003, 1014, 1014, 1015, 1015, 1016, 1016, 1019, 1019, 1035, 1035, 1038, 1038, 1044, 1044, 1044, 1044, 1058, 1058, 1060, 1060, 1117, 1117, 1126, 1126, 1129, 1129, 1138, 1138, 1176, 1176, 1177, 1177, 1191, 1191, 1191, 1191], "X": [-5, -5, 17, 17, 57, 57, 59, 59, 65, 65, 66, 66, 74, 74, 74, 74, 88, 88, 92, 92, 99, 99, 102, 102, 108, 108, 108, 108, 120, 120, 120, 120, 129, 129, 132, 132, 140, 140, 141, 141, 148, 148, 152, 152, 172, 172, 175, 175, 197, 197, 197, 197, 225, 225, 228, 228, 236, 236, 237, 237, 255, 255, 257, 257, 269, 269, 273, 273, 282, 282, 295, 295, 309, 309, 314, 314, 334, 334, 334, 334, 346, 346, 348, 348, 355, 355, 356, 356, 371, 371, 372, 372, 387, 387, 387, 387, 391, 391, 396, 396, 411, 411, 412, 412, 419, 419, 420, 420, 435, 435, 436, 436, 449, 449, 450, 450, 461, 461, 475, 475, 477, 477, 484, 484, 512, 512, 527, 527, 556, 556, 556, 556, 598, 598, 598, 598, 644, 644, 656, 656, 715, 715, 715, 715, 752, 752, 755, 755, 763, 763, 764, 764, 987, 987, 987, 987, 1003, 1003, 1005, 1005, 1023, 1023, 1024, 1024, 1043, 1043, 1045, 1045, 1053, 1053, 1055, 1055, 1062, 1062, 1066, 1066, 1111, 1111, 1115, 1115, 1120, 1120, 1137, 1137, 1163, 1163, 1166, 1166, 1190, 1190, 1218, 1218], "Z": [21, 21, 21, 21, 33, 33, 50, 50, 50, 50, 52, 52, 53, 53, 53, 53, 76, 76, 76, 76, 89, 89, 89, 89, 99, 99, 99, 99, 102, 102, 104, 104, 113, 113, 132, 132, 134, 134, 136, 136, 136, 136, 143, 143, 162, 162, 204, 204, 209, 209, 229, 229, 229, 229, 232, 232, 241, 241, 241, 241, 278, 278, 278, 278, 281, 281, 287, 287, 287, 287, 305, 305, 305, 305, 311, 311, 325, 325, 327, 327, 327, 327, 342, 342, 360, 360, 365, 365, 369, 369, 371, 371, 371, 371, 380, 380, 388, 388, 407, 407, 407, 407, 412, 412, 416, 416, 418, 418, 421, 421, 421, 421, 433, 433, 450, 450, 458, 458, 458, 458, 464, 464, 507, 507, 507, 507, 546, 546, 559, 559, 585, 585, 585, 585, 603, 603, 652, 652, 652, 652, 652, 652, 750, 750, 750, 750, 756, 756, 774, 774, 781, 781, 969, 969, 991, 991, 1005, 1005, 1005, 1005, 1016, 1016, 1016, 1016, 1030, 1030, 1031, 1031, 1057, 1057, 1057, 1057, 1060, 1060, 1081, 1081, 1096, 1096, 1113, 1113, 1113, 1113, 1115, 1115, 1153, 1153, 1175, 1175, 1175, 1175, 1283, 1283], "R": [36, 36, 36, 36, 50, 50, 50, 50, 66, 66, 66, 66, 73, 73, 73, 73, 86, 86, 86, 86, 102, 102, 102, 102, 109, 109, 109, 109, 120, 120, 120, 120, 130, 130, 130, 130, 140, 140, 140, 140, 150, 150, 150, 150, 174, 174, 174, 174, 197, 197, 197, 197, 227, 227, 227, 227, 236, 236, 236, 236, 255, 255, 255, 255, 272, 272, 272, 272, 287, 287, 287, 287, 312, 312, 312, 312, 334, 334, 334, 334, 347, 347, 347, 347, 356, 356, 356, 356, 372, 372, 372, 372, 388, 388, 388, 388, 393, 393, 393, 393, 411, 411, 411, 411, 420, 420, 420, 420, 436, 436, 436, 436, 449, 449, 449, 449, 468, 468, 468, 468, 478, 478, 478, 478, 522, 522, 522, 522, 556, 556, 556, 556, 598, 598, 598, 598, 650, 650, 650, 650, 715, 715, 715, 715, 754, 754, 754, 754, 763, 763, 763, 763, 987, 987, 987, 987, 1004, 1004, 1004, 1004, 1023, 1023, 1023, 1023, 1044, 1044, 1044, 1044, 1054, 1054, 1054, 1054, 1064, 1064, 1064, 1064, 1114, 1114, 1114, 1114, 1124, 1124, 1124, 1124, 1165, 1165, 1165, 1165, 1207, 1207, 1207, 1207], "A": [37, 37, 37, 37, 65, 65, 65, 65, 69, 69, 69, 69, 85, 85, 85, 85, 88, 88, 88, 88, 92, 92, 92, 92, 107, 107, 107, 107, 122, 122, 122, 122, 133, 133, 133, 133, 148, 148, 148, 148, 171, 171, 171, 171, 179, 179, 179, 179, 204, 204, 204, 204, 220, 220, 220, 220, 234, 234, 234, 234, 260, 260, 260, 260, 267, 267, 267, 267, 280, 280, 280, 280, 298, 298, 298, 298, 308, 308, 308, 308, 364, 364, 364, 364, 372, 372, 372, 372, 375, 375, 375, 375, 384, 384, 384, 384, 392, 392, 392, 392, 402, 402, 402, 402, 421, 421, 421, 421, 442, 442, 442, 442, 446, 446, 446, 446, 474, 474, 474, 474, 496, 496, 496, 496, 519, 519, 519, 519, 538, 538, 538, 538, 610, 610, 610, 610, 661, 661, 661, 661, 720, 720, 720, 720, 740, 740, 740, 740, 751, 751, 751, 751, 1003, 1003, 1003, 1003, 1015, 1015, 1015, 1015, 1017, 1017, 1017, 1017, 1036, 1036, 1036, 1036, 1044, 1044, 1044, 1044, 1059, 1059, 1059, 1059, 1122, 1122, 1122, 1122, 1131, 1131, 1131, 1131, 1185, 1185, 1185, 1185, 1185, 1185, 1185, 1185]}, "dispersion_cm-1": {"(ζ, 0, 0)": {"ζ = 0": [0, 0, 0, 29, 29, 29, 38, 40, 40, 40, 43, 47, 61, 61, 70, 74, 74, 78, 79, 82, 83, 83, "…", 1172, 1177, 1177, 1183, 1200, 1283], "ζ = 1/4*": [9, 18, 20, 29, 34, 37, 47, 49, 52, 55, 55, 58, 66, 68, 70, "…", 1174, 1185, 1189, 1196, 1258], "ζ = 5/12*": [-9, 12, 13, 21, 53, 57, 57, 59, 60, 61, 69, 69, 70, 71, 77, "…", 1169, 1188, 1192, 1207, 1230], "ζ = 1/2": [-5, -5, 17, 17, 57, 57, 59, 59, 65, 65, 66, 66, 74, 74, 74, 74, 89, 89, 92, 92, 99, 99, 102, 102, 108, 108, 108, 108, 120, 120, "…", 1137, 1137, 1163, 1163, 1166, 1166, 1190, 1190, 1218, 1218]}, "(ζ, ζ, 0)": {"ζ = 0": [0, 0, 0, 29, 29, 29, 38, 40, 40, 40, 43, 47, 61, 61, 70, 74, 74, 78, 79, 82, 83, 83, "…", 1172, 1177, 1177, 1183, 1200, 1283], "ζ = 1/4*": [-23, 14, 25, 33, 39, 43, 48, 51, 55, 56, 56, 68, 70, 72, 72, "…", 1181, 1184, 1184, 1193, 1240], "ζ = 7/24*": [-23, 7, 30, 34, 43, 50, 50, 55, 58, 60, 62, 71, 71, 73, 75, 77, "…", 1180, 1186, 1186, 1191, 1231], "ζ = 1/2": [-21, -21, 44, 44, 62, 62, 67, 67, 70, 70, 76, 76, 83, 83, 86, 86, 88, 88, 90, 90, 94, 94, 95, 95, 97, 97, 116, 116, 120, 120, "…", 1138, 1138, 1176, 1176, 1177, 1177, 1191, 1191, 1191, 1191]}, "(0, 0, ζ)": {"ζ = 0": [0, 0, 0, 29, 29, 31, 38, 40, 40, 40, 43, 47, 61, 61, 70, 74, 74, 78, 78, 82, 83, 83, 89, 94, "…", 1154, 1172, 1172, 1177, 1177, 1280, 1283], "ζ = 1/4*": [12, 12, 27, 27, 27, 34, 37, 37, 44, 44, 47, 49, 59, 59, 63, 72, 74, 74, 77, 77, 86, 86, "…", 1154, 1173, 1173, 1176, 1176, 1281, 1283], "ζ = 1/2": [21, 21, 21, 21, 33, 33, 50, 50, 50, 50, 52, 52, 53, 53, 53, 53, 76, 76, 76, 76, 89, 89, 89, 89, 99, 99, 99, 99, 102, 102, 104, 104, 113, 113, 132, 132, 134, 134, 136, 136, 136, 136, "…", 1113, 1113, 1113, 1113, 1115, 1115, 1153, 1153, 1175, 1175, 1175, 1175, 1283, 1283]}}, "density_of_states": {"bin_width_cm-1": 100, "percent_of_modes": [12, 14, 12, 14, 13, 5, 4, 6, 0, 2, 11, 7, 1], "percent_imaginary": 0.3}, "mean_frequency_cm-1": null, "zero_point_energy_meV_per_atom": null, "vibrational_entropy_J_per_K_mol_atoms": null, "isochoric_heat_capacity_J_per_K_mol_atoms": null}, "structure": {"origin_choice": 2, "cell": {"a": 7.553, "c": 16.181}, "sites": [["Ba", "4b", 0.75, 0.25, 0], ["Fe", "4c", 0.25, 0.25, 0.0926], ["Si", "16g", 0.0174, 0.0666, 0.3456], ["O", "8f", 0.529, 0.471, 0.25], ["O", "16g", 0.0035, 0.2204, 0.863], ["O", "16g", 0.0236, 0.1134, 0.0902]], "relaxed_in": "r²SCAN+U (U = 2.5 eV on Fe)", "starting_structure": "a measured one from the Crystallography Open Database"}, "ground_state": {"method": "r²SCAN+U", "program": "our DFT code", "energy_above_hull_meV_per_atom": 0, "magnetic_order": "ferromagnetic", "kind_of_order_is_decided_in_this_method": false}, "notes_on_the_results": {"notes": ["There are imaginary modes at 2 of the 6 wavevectors that were calculated. The lowest calculated mode is 21i cm⁻¹ at M. It has 60% of its kinetic energy on O and 24% on Ba. O moves furthest. So the crystal would probably distort at 0 K, unless zero-point motion prevents it. Heat can make such a structure stable, which harmonic phonons can't show.", "The optical frequencies at Γ are without the shift of the longitudinal modes, which takes none above the highest.", "The sums over the modes don't count as values, since they need every mode to be real. With every imaginary mode, which is 0.3% of all, taken as a real one of the same size, the sums over the zone give a mean frequency of 483 cm⁻¹, a zero-point energy of 89.9 meV per atom, and at 298 K an entropy of 18.6 and a heat capacity of 16.4 J/(K·mol of atoms). The lowest gap in the spectrum runs from 786 to 968 cm⁻¹.", "The forces are those of its calculated ferromagnetic order at 0 K.", "The remaining notes are on the crystal's structure and ground state.", "The magnetic order is undecided, since the lowest states are too close to rank with confidence.", "The gap depends on the order: in r²SCAN+U and on the same k-points, another state, with opposed spins and no net moment, has a gap that is 0.17 eV wider."]}, "run_times": {"this_property": ["Our DFT code, r²SCAN+U single point, 115 runs (spin-polarised): from 55 s (64 atoms, 32 k-points) to 13 min (128 atoms, 16 k-points) on 16 vCPUs, summing to 8.5 h.", "Our DFT code, PBEsol+U single point, 3 runs (64 atoms, spin-polarised): from 26 s (18 k-points) to 54 s (75 k-points) on 16 vCPUs (AMD EPYC), summing to 1.8 min.", "Our DFT code, PBEsol+U search for the lowest filling of the orbitals (64 atoms, 4 k-points, spin-polarised, light settings): 1.8 min on 16 vCPUs (AMD EPYC).", "Our DFT code, PBEsol+U relaxation (64 atoms, 18 k-points, spin-polarised, 6 steps): 56 s on 16 vCPUs (AMD EPYC).", "Our DFT code, PBEsol+U single point with band energies, 2 runs (64 atoms, 75 k-points, spin-polarised): 41 s (bands at 3 k-points) and 56 s (bands at 16 k-points) on 16 vCPUs (AMD EPYC).", "Our DFT code, PBEsol+U DFPT permittivity and Born charges with their ground state (64 atoms, 18 k-points, 32-point k-mesh for the field's response in a reduced basis, spin-polarised): 7.6 min on 32 vCPUs (AMD EPYC).", "phonopy, phonon spectrum and thermal properties from given force constants (64 atoms): 11 s on 4 vCPUs (AMD EPYC).", "phonopy, phonon density of states from given force constants (64 atoms): 3 s on 4 vCPUs (AMD EPYC).", "phonopy, phonon dispersion from given force constants (64 atoms): 3 s on 4 vCPUs (AMD EPYC).", "Together these used 142 vCPU-hours."]}}